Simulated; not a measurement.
{"formula": "KCuZrTeSe2", "space_group": "Cmcm", "property": "spin–orbit splittings at the band edges", "method": {"name": "r²SCAN with spin–orbit coupling", "program": "dft", "known_error": "In our tests on 11 semiconductors with no atom heavier than tellurium, r²SCAN's split-off energies were typically 5% under the measured ones (in Carrier and Wei, arXiv:cond-mat/0403409), while its gaps are usually too narrow, and its spin splittings have had only one test against measurement (Sakano et al., arXiv:1205.3005)."}, "notes": ["The bands, and so the gap, were made self-consistent with spin–orbit coupling, with no atom moved.", "The remaining notes are on the crystal's structure and ground state.", "r²SCAN+rVV10 puts Cu's and Ag's filled d levels too high, so such a compound's gap is typically 0.6 to 1.1 eV too narrow, and can close."], "structure": {"cell": {"a": 3.939, "b": 15.165, "c": 10.554}, "sites": [["K", "4c", 0, 0.2296, 0.25], ["Cu", "4c", 0, 0.5266, 0.25], ["Zr", "4a", 0, 0, 0], ["Te", "4c", 0, 0.9162, 0.25], ["Se", "8f", 0, 0.3842, 0.5616]], "relaxed_in": "r²SCAN+rVV10", "starting_structure": "a calculated one from the Open Quantum Materials Database"}, "values": {"r²SCAN_gap_without_the_coupling_eV": 0.06, "r²SCAN_gap_with_the_coupling_eV": 0.0}, "ground_state": {"method": "r²SCAN+rVV10", "program": "dft", "energy_above_hull_meV_per_atom": 17, "magnetic_order": "none"}, "notes_on_the_results": {"notes": ["With the coupling any gap is under 0.05 eV in this functional, so there are no band edges to tell of.", "HSE06 with the coupling keeps a gap, of 0.33 eV.", "The remaining notes are on the crystal's structure and ground state.", "Spin–orbit coupling takes the ground state's density of states at the Fermi level from 0.00 to 0.04 per eV per atom."]}, "run_times": {"this_property": ["r²SCAN single point (12 atoms, 48 k-points): 16 s on 4 vCPUs (Intel Xeon).", "r²SCAN single point (12 atoms, 375 k-points): 18 s on 16 vCPUs (Intel Xeon).", "r²SCAN single point with band energies (12 atoms, 144 k-points, bands at 160 k-points): 26 s on 16 vCPUs (Intel Xeon).", "r²SCAN single point with band energies (12 atoms, 144 k-points, bands at 4 k-points): 33 s on 4 vCPUs (Intel Xeon).", "r²SCAN+SOC single point with band energies (12 atoms, 120 k-points, with a search for the band edges over many further k-points): 55 s on 16 vCPUs (Intel Xeon).", "Together these used 30 vCPU-minutes."]}}